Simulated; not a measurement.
{"formula": "NaCuPdF6", "space_group": "P4_2nm", "property": "electric field gradients and quadrupole couplings", "method": {"name": "r²SCAN+U (U = 3 eV on Cu)", "program": "dft", "known_error": "In our tests on 74 crystals, none a known magnet or with a U, 83 quadrupole couplings lay typically 10% from the measured ones, but small ones can be far off, and in four salts with nearly degenerate d orbitals Fe's Mössbauer splittings were mostly 1.6 to 3 times too large."}, "notes": ["The gradients are for atoms at rest. Vzz is the tensor's principal value of largest size. A coupling is the size of eQVzz/h, for the isotope's tabulated quadrupole moment Q (Stone, IAEA, INDC(NDS)-0833, 2021). A site's number counts its element's sites in the structure's order.", "The gradients are those of the magnetic state, whose order, uneven filling of the orbitals or slight distortion can give a site a gradient or an asymmetry that the structure's symmetry forbids. Where it makes a site's atoms differ, the largest is given. An NQR line leaves out the hyperfine field of that order, which would split it.", "The remaining notes are on the crystal's structure and ground state.", "r²SCAN+U can choose the wrong magnetic order, or give one to a crystal that really has none.", "Where Cu is beyond divalent, the gap and the moments can be false: r²SCAN with a U gave both to LaCuO₃, whose films are paramagnetic metals (Wang et al., arXiv:2504.07369, 2025)."], "caution": "The crystal's structure or ground state is in some doubt; see the notes after the results.", "values": {"sites": {"Na": {"Vzz_1e21_V_per_m2": -1.35, "asymmetry": 0.06, "isotope": "23Na", "quadrupole_coupling_size_MHz": 3.39, "highest_NQR_line_MHz": 1.7}, "Cu": {"Vzz_1e21_V_per_m2": 26.6, "asymmetry": 0.15, "Vzz_axis": "at right angles to c (towards a neighbouring F)", "isotope": "63Cu", "quadrupole_coupling_size_MHz": 142, "highest_NQR_line_MHz": 71.0}, "Pd": {"Vzz_1e21_V_per_m2": null}, "F1": {"Vzz_1e21_V_per_m2": 12.7, "asymmetry": 0.54}, "F2": {"Vzz_1e21_V_per_m2": 20.2, "asymmetry": 0.25}, "F3": {"Vzz_1e21_V_per_m2": 15.3, "asymmetry": 0.38}}}, "structure": {"cell": {"a": 4.759, "c": 9.866}, "sites": [["Na", "2a", 0, 0, 0], ["Cu", "2a", 0, 0, 0.3359], ["Pd", "2a", 0, 0, 0.6714], ["F", "4c", 0.1846, 0.1846, 0.5043], ["F", "4c", 0.2127, 0.2127, 0.1764], ["F", "4c", 0.2177, 0.2177, 0.8262]], "relaxed_in": "r²SCAN+U (U = 3 eV on Cu)", "starting_structure": "a calculated one from the Alexandria database"}, "ground_state": {"method": "r²SCAN+U", "program": "dft", "energy_above_hull_meV_per_atom": 50, "magnetic_order": "antiferromagnetic"}, "notes_on_the_results": {"notes": ["In 10²¹ V/m², Vzz comes out as +16.6 (asymmetry 0.36) at Pd. That isn't given as a value, since it's what is left of large parts that cancel, on which our codes have disagreed.", "By Löwdin's projections, Cu's d orbitals hold 9.14 electrons, and dxy + dx²−y² − (dxz + dyz)/2 − dz² is +0.77, with z along the axis of Vzz. These counts move charge from anions to cations, so they compare only between sites with like neighbours, and to about 0.03 electron. A positive imbalance makes Vzz more positive, but uneven p orbitals, which aren't counted, often outweigh it.", "The remaining notes are on the crystal's structure and ground state.", "The electrons with a U may settle in several states, and this is the lowest that a search found in this cell.", "The crystal has moments on Pd, which has no U, and in our tests on such compounds the gap in r²SCAN+U was typically a third of HSE06's."]}, "run_times": {"this_property": ["r²SCAN+U single point with electric field gradients (18 atoms, 192 k-points, spin-polarised): 18 s on 16 vCPUs (AMD EPYC).", "r²SCAN+U single point (18 atoms, 192 k-points, spin-polarised): 77 s on 16 vCPUs (Intel Xeon).", "Together these used 25 vCPU-minutes."]}}